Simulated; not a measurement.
{"formula": "SnO2", "space_group": "P4_2/mnm", "property": "point defect", "of": {"defect": "interstitial B"}, "method": {"name": "DD-RSH-CAM supercell at one k-point, with the atoms relaxed from where r²SCAN left them after a search in PBEsol, and corrected for its size, with r²SCAN's changes of energy in a larger supercell of 144 atoms", "program": "VASP 6.6.1, with our DFT code for the band gap and the permittivities, and pydefect 0.10.1 for the correction", "known_error": "This sort of defect wasn't checked systematically, but donors' levels deeper than 0.1 eV were 0.4 eV from measured ones on average, and anion vacancies' 0.2 eV; those tests had no larger supercell and no relaxation in the hybrid. This method failed a later check on impurities of many sorts, though it would have passed without the cases in Ge. It missed 6 of 24 measured levels, and we allowed at most a fifth. With each missed one put at a band edge, it was off by 19% of the gap on average, and a guess of mid-gap by 28%. That leaves out 82 more, which it hadn't settled or hadn't been run for. Of the 17 in hosts other than Ge it missed 3, and was off by 14%, against that guess's 25%."}, "notes": ["Only the nearest neighbours are listed, so longer bonds may be left out.", "The remaining notes are on the crystal's structure and ground state.", "The gap of an oxide of Zn, Cd, In or tetravalent Sn in r²SCAN is often half the real one."], "caution": "Some of these results are doubtful; see the notes after them.", "structure": {"cell": {"a": 4.76, "c": 3.201}, "sites": [["Sn", "2a", 0, 0, 0], ["O", "4f", 0.3059, 0.3059, 0]], "relaxed_in": "r²SCAN", "starting_structure": "a measured one from the Crystallography Open Database"}, "values": {"host_band_gap_eV": 4.15, "stable_charges": [3, 2, 1, 0], "further_charges_may_be_stable": true, "transition_levels": [{"charges": "+3/+2", "above_valence_band_eV": 3.93, "below_conduction_band_eV": 0.22, "kind": "shallow donor"}, {"charges": "+2/+1", "above_valence_band_eV": 4.05, "below_conduction_band_eV": 0.1, "kind": "shallow donor"}, {"charges": "+1/0", "above_valence_band_eV": 4.12, "below_conduction_band_eV": 0.03, "kind": "shallow donor"}]}, "ground_state": {"method": "r²SCAN", "program": "our DFT code", "energy_above_hull_meV_per_atom": 0, "magnetic_order": "none"}, "notes_on_the_results": {"notes": ["Charges from +3 to +1 were calculated, in a supercell of 72 atoms whose images lie 9.5 Å apart. There, at one mean-value k-point, away from Γ, VASP relaxed about 18 defect structures with PBEsol, and then, with r²SCAN, the best at each charge that the defect held. A relaxation stops, often at its first step in the second functional, once it is predicted to gain under 4 meV more in the first or 8 meV in the second, and that gain is counted. One that runs out of steps may have up to 50 meV left. The size correction (after Kumagai and Oba) uses a static permittivity of 9.6 to 11.9 by axis.", "VASP then relaxed the perfect cell and three of the defect's structures in DD-RSH-CAM, on the same lattice. The perfect cell's atoms hardly moved. The valence-band top is the perfect cell's highest level, moved by r²SCAN's step from its k-point to the true top. The gap of 4.15 eV is DD-RSH-CAM's by our DFT code on r²SCAN's structure, plus the 0.01 eV by which relaxing widened it at the cell's k-point. These values leave out spin–orbit coupling, which hardly changes the ground state's gap. DD-RSH-CAM's share of exact exchange falls from 100% at short range to 24% at long range, which is the inverse of the crystal's electronic permittivity, and is half way between at 0.3 Å.", "With r²SCAN, VASP also relaxed the states that are stable or nearly so in a larger supercell, of 144 atoms whose images lie 13.5 Å apart, and corrected them likewise. That changed their energies by −0.11 eV at +3. DD-RSH-CAM wasn't run in that cell, and its energies at those charges are given the same changes.", "As the Fermi level rises through the gap, the defect's charge goes from +3 to +2, then +1, then 0. (+3/+2) is shallow: no deeper state of its electron was found, and a hydrogen-like model with a calculated band mass of 0.22 free-electron masses binds it by roughly 0.22 eV. (+2/+1) is shallow: no deeper state of its electron was found, and a hydrogen-like model with a calculated band mass of 0.22 free-electron masses binds it by roughly 0.099 eV. (+1/0) is shallow: no supercell had that charge, and a hydrogen-like model with a calculated band mass of 0.22 free-electron masses binds it by roughly 0.025 eV. No negative state was found to be stable in the gap.", "At a charge of +3, it has 4 O at 1.50 Å.", "In DD-RSH-CAM some of the charge is in a band at a charge of +2, so that state is left out.", "The defect's own relaxation in DD-RSH-CAM gained 0.06 eV at +3 and 0.07 eV at +1.", "No run was made at a charge of 0, so a deeper state there isn't ruled out. No run was made at a negative charge, since the search stops where PBEsol shows no level of the defect's own for more electrons, so such a state isn't ruled out.", "These further numbers aren't settled. A state at a charge of +2 isn't counted, since some of the charge is in a band. If it is counted, then by DD-RSH-CAM's own states, at +3, +2 and +1, (+3/+2) lies 0.10 eV below the conduction-band bottom. The energy of so spread an electron depends on the cell. At its one k-point, the perfect crystal's lowest empty level lies 1.06 eV above the conduction-band bottom, and the electron gains up to 0.45 eV by exchange with itself.", "A shallow level's depth isn't the hybrid's own, since the model takes its mass and permittivity from the study in r²SCAN. In our tests on nine oxides of Zn, Cd or main-group metals, DD-RSH-CAM's gap was always wider than the measured one, by 0.7 eV on average. So this gap may be too wide, and levels may lie nearer one edge or both than is given.", "The search started with this B in the crystal's open spaces, in a bond, and sharing a site with an atom of each element, though the outermost charges may have begun only in the open spaces. Where that left a charge with several likely forms, r²SCAN relaxed each, and chose among them. A lower form that none of the starts leads to isn't ruled out."]}, "run_times": {"this_property": ["Our DFT code, r²SCAN DFPT permittivity and Born charges with their ground state (6 atoms, 192 k-points, further k-points of its own for the field's response): 23 s on 4 vCPUs (Intel Xeon 6975P-C).", "Our DFT code, RPA@r²SCAN dielectric matrix at one q-point with its ground state (6 atoms, 8 k-points, 651 empty bands, 150 eV screening cutoff): 4 s on 4 vCPUs (AMD EPYC).", "Our DFT code, DD-RSH-CAM single point (6 atoms, 175 k-points): 8 s on 16 vCPUs (AMD EPYC).", "Our DFT code, r²SCAN single point (6 atoms, 175 k-points): 2 s on 4 vCPUs (AMD EPYC).", "Our DFT code, HSE06 single point (6 atoms, 175 k-points): 9 s on 16 vCPUs (AMD EPYC).", "Our DFT code, r²SCAN single point with band energies (6 atoms, 250 k-points, bands at 4 k-points): 5 s on 4 vCPUs (AMD EPYC).", "Our DFT code, r²SCAN DFPT Γ-point phonons, permittivity and Born charges with their ground state (6 atoms, 192 k-points, further k-points of its own for the field's response): 4 s on one H100 GPU.", "pydefect, finite-size charge corrections, 24 runs: 2 to 4 s each on 4 vCPUs, summing to 63 s.", "Its runs, timed or not, include those on the perfect crystal, and the semilocal search for the defect's structures."]}}